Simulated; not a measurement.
{"material": "amorphous Si₈₂Mg₁₈ oxynitride with 15% N", "nominal_atomic_percent": {"Mg": 6.68, "N": 9.43, "O": 53.44, "Si": 30.45}, "how_its_cells_were_made": "The learned potential PET-MAD-S 1.6 cooled 6 melts of about 102 atoms (starting temperature 3900 to 4400 K) at 87 to 97 K/ps, with its pressure corrected to DFT's, to 45% of their starting temperature, and then to 300 K in a few ps. VASP, in r²SCAN+rVV10 without spin, then relaxed each glass's atoms and volume at 0 K. Springs kept the hot anions from pairing. So fast a quench leaves more disorder than a real glass has, and the composition may really crystallise or unmix.", "cell": "Number 5 of 6. One cell's values scatter about the glass's.", "atoms_in_the_cell": {"Mg": 6, "N": 8, "O": 52, "Si": 29}, "structure": {"method": "A learned potential's quench, last relaxed in r²SCAN+rVV10 by our DFT code.", "cubic_cell_side_angstrom": 10.851, "positions_angstrom": {"Mg": [[10.47, 8.51, 1.17], [3.32, 7.74, 8.89], [0.26, 10.29, 4.12], [3.35, 7.69, 5.91], [8.67, 0.48, 5.46], [6.58, 6.12, 6.27]], "N": [[7.85, 2.31, 5.14], [8.17, 8.15, 7.72], [6.64, 9.73, 9.54], [9.72, 9.29, 5.46], [7.35, 9.36, 1.58], [6.25, 0.9, 0.52], [2.48, 5.93, 9.85], [10.33, 9.87, 10.48]], "O": [[6.6, 6.1, 8.37], [10.23, 6.63, 5.07], [8.63, 10.52, 7.47], [5.93, 7.47, 2.81], [4.62, 4.52, 9.04], [6.18, 9.96, 6.82], [1.24, 2.73, 3.57], [5.46, 7.58, 5.82], [7.12, 3.67, 9.53], [10.71, 4.06, 10.12], [9.25, 5.15, 3.24], [3.7, 6.69, 2.03], [1.79, 3.46, 1.02], [3.61, 2.95, 5.47], [7.65, 3.3, 2.4], [3.57, 3.47, 2.87], [4.17, 9.6, 5.04], [1.6, 5.27, 2.92], [0.02, 8.93, 7.96], [6.52, 1.32, 8.64], [6.31, 4.08, 6.97], [5.72, 3.07, 3.98], [1.67, 8.38, 9.94], [10.47, 3.88, 5.23], [4.23, 0.97, 3.67], [8.71, 5.12, 0.67], [8.27, 7.6, 3.73], [6.72, 9.5, 4.34], [1.67, 10.76, 8.92], [10.49, 8.68, 3.08], [8.92, 1.49, 9.77], [5.21, 8.14, 0.35], [10.69, 6.67, 10.74], [1.46, 7.43, 1.46], [8.23, 5.0, 5.76], [7.19, 0.85, 3.1], [4.26, 0.16, 9.52], [2.02, 10.44, 3.7], [0.33, 1.51, 0.07], [1.22, 2.16, 6.21], [7.68, 7.47, 10.39], [4.13, 9.39, 2.43], [2.37, 7.44, 4.22], [10.16, 3.25, 1.69], [9.1, 5.81, 8.94], [3.33, 1.18, 7.35], [8.53, 2.83, 7.6], [8.98, 0.59, 1.33], [3.41, 9.24, 7.69], [10.32, 1.15, 4.63], [2.53, 3.79, 7.79], [3.43, 6.35, 7.45]], "Si": [[7.12, 2.38, 3.64], [0.35, 2.46, 4.89], [6.74, 8.71, 0.07], [6.12, 4.51, 8.58], [0.67, 9.57, 9.34], [7.8, 2.27, 8.96], [9.79, 5.36, 10.33], [3.2, 10.73, 8.31], [7.94, 6.94, 8.88], [9.72, 8.02, 4.34], [4.22, 2.54, 4.02], [9.52, 9.11, 7.11], [2.26, 6.76, 2.81], [7.27, 9.66, 7.98], [1.49, 6.89, 10.71], [9.61, 5.16, 4.8], [4.67, 7.95, 1.91], [3.15, 5.12, 8.52], [8.9, 4.19, 2.0], [9.84, 0.59, 10.81], [7.75, 3.44, 6.31], [5.65, 9.15, 5.51], [0.35, 3.05, 0.46], [2.03, 3.75, 2.6], [3.56, 10.33, 3.66], [7.12, 8.52, 3.08], [2.69, 2.54, 6.75], [7.37, 0.31, 1.55], [5.82, 0.42, 9.88]]}}, "density": {"method": "The volume that VASP's r²SCAN+rVV10 gave after the learned potential's quench.", "known_error": "It was 4% from the measured density (root mean square) in 45 oxide glasses and dense films.", "g_per_cm3": 2.47}, "thermal_conductivity": {"method": "Calculated by the harmonic theory of Allen and Feldman, in r²SCAN+rVV10 without spin, by our plane-wave PAW DFT code. That relaxed the cell's atoms again at its volume, to 0.003 eV/Å, and found its force constants by perturbation theory, at 500 eV and Γ. They were interpolated to 4×4×4 wavevectors, with the long-ranged forces of the Born charges. A mode's diffusivity sums its couplings to the others by the heat flux, and we gave that sum's delta function a Gaussian's standard deviation of 1.6 meV, which is four spacings of the lower half of the modes. The modes have Bose–Einstein statistics, and the structure is frozen at every temperature. Anharmonicity, the long free paths of sound waves, any electrons' heat and a film's interfaces are left out.", "known_error": "It usually reads low, and it failed its check on films. For about 55 bulk oxide glasses at room temperature, it gave a median 0.8 of the measured value, and 0.65 to 1.1 for eight in ten. About a quarter of those were measured as diffusivities, which we multiplied by our own heat capacities. For 19 oxide and nitride films the median was 0.8 too, but that range was 0.5 to 1.6, and it predicted the changes between one laboratory's films no better than assuming none. In–Zn and In–Ga–Zn oxides read 0.45 to 0.75, and no oxide of Hf or Zr could be checked. Other temperatures are nearly unchecked, and the cold values can be much lower still, as Si₃N₄'s was at 100 K.", "at_300_k_w_per_m_k": 1.01, "along_x_y_and_z_at_300_k_w_per_m_k": [0.951, 1.06, 1.03], "by_temperature_w_per_m_k": {"100 K": 0.475, "150 K": 0.682, "200 K": 0.828, "250 K": 0.934, "300 K": 1.01, "400 K": 1.12, "500 K": 1.18, "600 K": 1.23}}, "dielectric_response": {"method": "Perturbation theory in r²SCAN+rVV10 by our DFT code, on a shifted 2×2×2 mesh, with the ions' part from the harmonic modes at Γ. One soft mode can dominate that part in a cell.", "known_error": "These weren't themselves checked against measurements. In 356 oxide cells both constants were a median 2% above those of a method in VASP, whose static constant erred by about 25% against measured oxides. That one was 1.6 to 1.8 times too high for five of nine films with much La or Zr, and only 0.4 to 0.6 of the four highest measured constants, those of Nb₂O₅, SrTa₂O₆, LaLuO₃ and a bismuth borate.", "electronic_dielectric_constant": 2.47, "static_dielectric_constant": 5.8, "mean_born_charges_e": {"Mg": 2.02, "N": -1.99, "O": -1.69, "Si": 3.16}}, "run_times": ["r²SCAN+rVV10 relaxation, perturbation theory with a field and Allen–Feldman sums in our DFT code (95 atoms): 323 s on 16 vCPUs (AMD EPYC)."]}